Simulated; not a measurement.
{"material": "amorphous Zn₆₂Ga₁₇Si₁₂In₉ oxide", "nominal_atomic_percent": {"Ga": 7.56, "In": 4.0, "O": 55.56, "Si": 5.33, "Zn": 27.56}, "how_its_cells_were_made": "The learned potential PET-MAD-S 1.6 cooled 6 melts of about 100 atoms (starting temperature 2400 to 3000 K) at 54 to 65 K/ps, with its pressure corrected to DFT's, to 45% of their starting temperature, and then to 300 K in a few ps. VASP, in r²SCAN+rVV10 without spin, then relaxed each glass's atoms and volume at 0 K. Springs kept the hot anions from pairing. So fast a quench leaves more disorder than a real glass has, and the composition may really crystallise or unmix.", "cells": 6, "density": {"method": "The volume that VASP's r²SCAN+rVV10 gave after the learned potential's quench.", "known_error": "It was 4% from the measured density (root mean square) in 45 oxide glasses and dense films.", "g_per_cm3": 5.25}, "thermal_conductivity": {"method": "Calculated by the harmonic theory of Allen and Feldman, in r²SCAN+rVV10 without spin, by our plane-wave PAW DFT code. That relaxed each cell's atoms again at its volume, to 0.003 eV/Å, and found its force constants by perturbation theory, at 500 eV and Γ. They were interpolated to 4×4×4 wavevectors, with the long-ranged forces of the Born charges. A mode's diffusivity sums its couplings to the others by the heat flux, and we gave that sum's delta function a Gaussian's standard deviation of 1 to 1.1 meV, which is four spacings of the lower half of the modes. The modes have Bose–Einstein statistics, and the structure is frozen at every temperature. Anharmonicity, the long free paths of sound waves, any electrons' heat and a film's interfaces are left out.", "known_error": "It usually reads low, and it failed its check on films. For about 55 bulk oxide glasses at room temperature, it gave a median 0.8 of the measured value, and 0.65 to 1.1 for eight in ten. About a quarter of those were measured as diffusivities, which we multiplied by our own heat capacities. For 19 oxide and nitride films the median was 0.8 too, but that range was 0.5 to 1.6, and it predicted the changes between one laboratory's films no better than assuming none. In–Zn and In–Ga–Zn oxides read 0.45 to 0.75, and no oxide of Hf or Zr could be checked. Other temperatures are nearly unchecked, and the cold values can be much lower still, as Si₃N₄'s was at 100 K.", "numerical_tests": "In tests on three to fourteen oxide cells each, other k-points, a higher cutoff or HSE06 moved the value at 300 K by under 2%. Twice the atoms moved Al₂O₃'s by 2%, and SiO₂'s by −1 ± 8%. VASP's force constants, with our own sum, agreed within 3% in two cells.", "at_300_k_w_per_m_k": 0.724, "its_standard_error_over_the_cells": 0.01, "by_cell_at_300_k_w_per_m_k": {"1": 0.693, "2": 0.76, "3": 0.724, "4": 0.71, "5": 0.695, "6": 0.759}, "thermal_diffusivity_at_300_k_mm2_per_s": 0.279, "by_temperature_w_per_m_k": {"100 K": 0.443, "150 K": 0.561, "200 K": 0.638, "250 K": 0.689, "300 K": 0.724, "400 K": 0.766, "500 K": 0.79, "600 K": 0.804}}, "minimum_thermal_conductivity": {"method": "Cahill and Pohl's formula, for comparison, with the speeds of sound from Voigt's averages of VASP's r²SCAN+rVV10 elastic constants. For those a learned potential proposed how the ions follow a strain.", "known_error": "For about 75 oxides and nitrides, the value at 300 K was a median 1.0 times the measured one, and 0.7 to 1.6 for eight in ten. Such cells' Young's moduli average about a fifth under the measured ones, so the speeds are probably a tenth low.", "longitudinal_and_transverse_speeds_km_per_s": [5.2, 2.58], "at_300_k_w_per_m_k": 0.97, "at_high_temperature_w_per_m_k": 1.1}, "thermodynamics": {"method": "Our harmonic sums over the same r²SCAN+rVV10 modes of our DFT code, at constant volume.", "known_error": "They weren't checked against measurements. They leave out anharmonicity, expansion, the glass transition and the configurational entropy.", "heat_capacity_j_per_g_k": {"100 K": 0.226, "150 K": 0.323, "200 K": 0.397, "250 K": 0.453, "300 K": 0.494, "400 K": 0.548, "500 K": 0.58, "600 K": 0.599}, "vibrational_entropy_at_300_k_j_per_k_and_mole_of_atoms": 21.3, "zero_point_energy_mev_per_atom": 67.6}, "vibrations": {"method": "Our sums over the same harmonic r²SCAN+rVV10 modes and Allen–Feldman diffusivities of our DFT code, with the cells pooled. A participation ratio is 1 where all atoms share a mode's energy equally.", "known_error": "They weren't checked against measurements. In four cells of various glasses, VASP's wavenumbers agreed within about 5 cm⁻¹ (root mean square). So small a cell describes the lowest band poorly, and overstates a localised mode's participation ratio.", "columns": ["per cent of the modes", "their mean diffusivity in mm²/s", "per cent of the conductivity at 300 K", "their mean participation ratio at Γ", "per cent of the infrared intensity at Γ, by the Born charges of every cell"], "by_wavenumber_per_cm": {"0 to 100": [11.2, 0.497, 26.0, 0.28, 1.4], "100 to 200": [22.4, 0.375, 38.1, 0.36, 5.4], "200 to 300": [14.9, 0.238, 15.0, 0.37, 9.3], "300 to 400": [11.1, 0.151, 6.3, 0.26, 15.1], "400 to 500": [11.7, 0.166, 6.3, 0.23, 21.6], "500 to 600": [11.9, 0.174, 5.7, 0.22, 15.0], "600 to 700": [7.4, 0.113, 1.9, 0.12, 7.5], "700 to 800": [2.9, 0.038, 0.2, 0.04, 4.2], "800 to 900": [2.7, 0.028, 0.1, 0.05, 5.4], "900 to 1000": [3.2, 0.084, 0.3, 0.06, 12.3], "1000 to 1100": [0.6, 0.092, 0.1, 0.04, 2.6], "1100 to 1200": [0.1, 0.024, 0.0, 0.02, 0.2]}}, "dielectric_response": {"method": "Perturbation theory in r²SCAN+rVV10 by our DFT code, on a shifted 2×2×2 mesh, with the ions' part from the harmonic modes at Γ. One soft mode can dominate that part in a cell, so these are medians over every cell.", "known_error": "These weren't themselves checked against measurements. In 356 oxide cells both constants were a median 2% above those of a method in VASP, whose static constant erred by about 25% against measured oxides. That one was 1.6 to 1.8 times too high for five of nine films with much La or Zr, and only 0.4 to 0.6 of the four highest measured constants, those of Nb₂O₅, SrTa₂O₆, LaLuO₃ and a bismuth borate.", "electronic_dielectric_constant": 3.72, "static_dielectric_constant": 12.1, "mean_born_charges_e": {"Ga": 2.84, "In": 3.23, "O": -1.97, "Si": 3.19, "Zn": 2.11}}, "run_times": ["r²SCAN+rVV10 relaxation, perturbation theory with a field and Allen–Feldman sums in our DFT code, 6 runs (97 to 104 atoms): 587 to 743 s each on 16 vCPUs (AMD EPYC)."]}